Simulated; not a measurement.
{"material": "amorphous Al₅₇B₄₃ oxide", "family": "silicate glasses and oxynitrides", "design": {"base": "Al", "second": "B", "second_percent": 43, "third": null, "third_percent": 0, "fourth": null, "fourth_percent": 0, "nitrogen": 0}, "nominal_atomic_percent": {"Al": 22.8, "B": 17.2, "O": 60.0}, "method": "One cell of this glass, which learned potentials quenched from the melt and DFT then relaxed. One cell's values scatter about the glass's. Springs kept the hot anions from pairing. So fast a quench leaves more disorder than a real glass has, and the composition may really crystallise or unmix. VASP then calculated the cells in r²SCAN+rVV10 at one k-point, without spin. A cell counts as relaxed if no force is over 0.15 eV/Å. A learned potential proposes how the ions follow a strain or a field, and directions in which it slides are pinned. That can leave one cell's modulus a fifth too high. The moduli are Voigt's averages, an upper bound. Neighbours are counted within 1.32 times the cation's usual distance to its three nearest anions, and their means are over the cations. The mean bond length averages each kind of bond's median. The formation energy is from the elements' crystals and molecules, whose runs had their own cutoff and k-meshes, with no correction. The electrons' responses are plain r²SCAN's. The spectrum is of independent electrons on a finer mesh, with the empty bands raised by HSE06's shift. Tauc's line is fitted where α is 30,000 to 200,000 per cm, and no gap is given where it ends well below the cells' lowest transitions. The index is at 633 nm, from ε∞ in a finite field, with that spectrum's dispersion.", "check_against_measurements": {"summary": "Against measurements on dense films and bulk glasses of oxides and oxynitrides, this method's mean error, and its root-mean-square error in a change, were: density 1% low and 5% (45 cases); Young's modulus 18% low and 21% (29 cases); index 1% high and 3% (34 cases); dielectric constant κ 3% low and 37% (76 cases); Tauc gap 13% low and 23% (31 cases, and 1 with no value). Over amorphous materials of all sorts, they were 1% high and 2% for 50 bond lengths, and 1% high and 13% for 53 coordination numbers. No formation energy or thermal conductivity was compared.", "properties": {"density": {"bar": "met", "least_change_taken_as_resolved": "12%"}, "Young's modulus": {"bar": "missed, with an error in a change of 21% (23% among films), against a bar of 11% and 64% for predicting no change", "least_change_taken_as_resolved": "26%"}, "refractive index": {"bar": "missed, with an error in a change of 4.1% among films, against a bar of 3.5% and 19% for predicting no change", "least_change_taken_as_resolved": "7%"}, "dielectric constant κ": {"bar": "missed, with an error in a change of 37% (45% among films), against a bar of 15% and 90% for predicting no change", "least_change_taken_as_resolved": "45%"}, "Tauc gap": {"bar": "missed, with an error in a change of 23%, against a bar of 9% and 39% for predicting no change", "least_change_taken_as_resolved": "26%"}, "mean bond length": {"bar": "missed, with an error in a change of 2.7% among films, against a bar of 2% and 22% for predicting no change", "least_change_taken_as_resolved": "4%"}, "mean coordination number": {"bar": "missed, with an error in a change of 13% (15% among films), against a bar of 10% and 69% for predicting no change", "least_change_taken_as_resolved": "17%"}}}, "atoms_in_the_cell": {"Al": 23, "B": 17, "O": 60}, "density_g_per_cm3": 2.569, "youngs_modulus_gpa": 95.987, "mean_coordination": 3.925, "mean_bond_length_angstrom": 1.666, "formation_energy_ev_per_atom": -2.897, "static_dielectric_constant": 6.021, "refractive_index": 1.58, "tauc_gap_ev": 6.497, "bulk_modulus_gpa": 69.312, "shear_modulus_gpa": 37.814, "electronic_dielectric_constant": 2.465, "hse06_gap_between_levels_at_gamma_ev": 5.93, "failures": [], "structure_from_the_learned_potential": {"cubic_cell_side_angstrom": 10.486, "positions_angstrom": {"Al": [[3.094, 10.322, 2.533], [2.624, 3.03, 1.964], [1.622, 7.891, 1.424], [6.872, 7.174, 6.384], [9.246, 4.329, 10.054], [6.142, 10.445, 0.919], [0.641, 9.741, 3.728], [3.19, 3.598, 5.081], [9.381, 5.481, 7.539], [3.375, 0.157, 5.372], [0.528, 1.331, 1.704], [1.37, 5.825, 9.622], [8.307, 3.986, 2.599], [3.513, 6.023, 3.008], [0.615, 4.816, 1.99], [10.358, 7.989, 9.222], [4.226, 1.919, 9.534], [4.809, 4.736, 7.46], [6.828, 1.044, 8.474], [4.967, 7.965, 1.528], [9.294, 1.494, 4.544], [9.27, 8.089, 5.533], [0.932, 3.181, 8.037]], "B": [[4.562, 8.418, 6.333], [3.265, 4.077, 9.695], [2.099, 0.75, 8.066], [10.222, 7.294, 3.363], [7.643, 10.081, 6.182], [7.954, 8.884, 0.278], [4.87, 2.373, 6.48], [6.341, 6.039, 3.598], [1.002, 2.883, 5.427], [0.749, 9.608, 6.912], [6.826, 5.498, 8.873], [9.744, 5.199, 4.666], [4.673, 6.173, 10.073], [3.437, 6.337, 5.852], [8.797, 0.891, 10.205], [4.721, 1.985, 3.63], [6.984, 1.766, 3.194]], "O": [[0.177, 9.232, 5.692], [8.224, 2.419, 3.439], [0.136, 5.243, 0.319], [8.471, 3.743, 0.949], [5.449, 7.794, 7.123], [9.781, 8.552, 3.53], [3.167, 7.518, 2.152], [8.623, 6.966, 6.823], [9.918, 6.604, 4.544], [7.644, 8.78, 5.6], [1.342, 7.564, 10.234], [5.743, 1.955, 7.39], [2.427, 4.883, 2.198], [4.226, 0.734, 3.675], [6.008, 2.243, 4.01], [9.529, 4.724, 5.861], [5.846, 5.455, 9.829], [6.807, 0.957, 2.168], [0.215, 6.432, 8.355], [4.224, 3.583, 8.701], [3.58, 7.658, 5.618], [8.138, 0.567, 5.382], [3.958, 3.096, 3.314], [2.312, 9.917, 4.19], [4.554, 9.71, 1.591], [3.724, 1.814, 5.928], [0.512, 6.772, 2.398], [6.426, 5.46, 7.552], [3.447, 5.496, 10.05], [4.814, 3.717, 6.028], [3.492, 5.78, 7.073], [1.697, 3.007, 4.27], [5.665, 0.981, 9.948], [9.935, 0.954, 0.406], [3.449, 3.071, 0.274], [4.606, 9.725, 6.093], [9.892, 3.933, 8.411], [5.256, 6.527, 2.757], [6.791, 8.636, 1.033], [8.268, 1.718, 9.278], [0.793, 3.085, 1.697], [8.164, 5.461, 9.094], [9.848, 4.587, 3.405], [1.061, 1.52, 8.384], [7.308, 10.204, 7.473], [2.35, 1.251, 1.804], [6.42, 6.468, 4.856], [8.952, 8.129, 10.288], [7.166, 5.157, 3.043], [3.24, 5.488, 4.717], [1.919, 4.166, 9.15], [10.349, 0.77, 3.314], [1.365, 9.483, 2.012], [1.928, 10.377, 6.883], [0.184, 9.234, 8.064], [7.888, 10.265, 10.485], [4.684, 7.444, 10.39], [10.384, 2.184, 5.689], [1.699, 3.542, 6.462], [3.279, 0.759, 8.681]]}}, "structure_relaxed_by_dft": {"cubic_cell_side_angstrom": 10.448, "positions_angstrom": {"Al": [[3.088, 10.271, 2.531], [2.622, 3.024, 1.963], [1.619, 7.882, 1.406], [6.84, 7.125, 6.376], [9.224, 4.323, 10.013], [6.13, 10.411, 0.918], [0.624, 9.713, 3.711], [3.16, 3.591, 5.068], [9.362, 5.457, 7.498], [3.351, 0.145, 5.368], [0.545, 1.32, 1.686], [1.403, 5.807, 9.572], [8.289, 3.974, 2.576], [3.489, 6.02, 3.012], [0.622, 4.804, 1.969], [10.334, 7.952, 9.179], [4.225, 1.913, 9.512], [4.793, 4.723, 7.437], [6.807, 1.033, 8.431], [4.964, 7.944, 1.533], [9.247, 1.488, 4.529], [9.213, 8.061, 5.494], [0.92, 3.15, 8.009]], "B": [[4.556, 8.401, 6.348], [3.252, 4.054, 9.666], [2.099, 0.738, 8.037], [10.172, 7.277, 3.327], [7.581, 10.03, 6.132], [7.935, 8.833, 0.289], [4.857, 2.369, 6.451], [6.32, 6.013, 3.592], [0.983, 2.865, 5.407], [0.739, 9.579, 6.87], [6.81, 5.492, 8.843], [9.716, 5.18, 4.637], [4.638, 6.176, 10.034], [3.402, 6.326, 5.86], [8.784, 0.876, 10.155], [4.697, 1.967, 3.642], [6.952, 1.762, 3.21]], "O": [[0.151, 9.216, 5.653], [8.188, 2.431, 3.442], [0.151, 5.234, 0.3], [8.44, 3.708, 0.927], [5.434, 7.76, 7.14], [9.717, 8.531, 3.492], [3.153, 7.519, 2.163], [8.595, 6.944, 6.798], [9.877, 6.588, 4.517], [7.576, 8.725, 5.554], [1.356, 7.544, 10.18], [5.744, 1.959, 7.354], [2.424, 4.874, 2.196], [4.21, 0.713, 3.683], [5.98, 2.226, 4.04], [9.506, 4.695, 5.832], [5.813, 5.462, 9.782], [6.766, 0.972, 2.171], [0.241, 6.404, 8.301], [4.228, 3.568, 8.676], [3.557, 7.65, 5.628], [8.064, 0.55, 5.314], [3.942, 3.083, 3.312], [2.297, 9.859, 4.179], [4.548, 9.686, 1.585], [3.705, 1.81, 5.904], [0.512, 6.757, 2.37], [6.417, 5.437, 7.513], [3.415, 5.486, 10.011], [4.789, 3.719, 6.003], [3.462, 5.762, 7.081], [1.669, 2.999, 4.246], [5.66, 0.977, 9.909], [9.926, 0.918, 0.39], [3.456, 3.061, 0.291], [4.61, 9.705, 6.089], [9.851, 3.912, 8.376], [5.233, 6.496, 2.749], [6.772, 8.585, 1.053], [8.254, 1.698, 9.22], [0.798, 3.073, 1.666], [8.145, 5.457, 9.067], [9.83, 4.57, 3.377], [1.045, 1.49, 8.355], [7.284, 10.153, 7.436], [2.363, 1.248, 1.809], [6.358, 6.411, 4.863], [8.936, 8.081, 10.256], [7.186, 5.174, 3.026], [3.195, 5.484, 4.718], [1.912, 4.124, 9.118], [10.31, 0.787, 3.297], [1.342, 9.469, 1.995], [1.933, 10.335, 6.842], [0.189, 9.197, 8.025], [7.863, 10.216, 0.009], [4.646, 7.445, 10.358], [10.336, 2.15, 5.686], [1.695, 3.524, 6.442], [3.281, 0.759, 8.651]]}}, "run_times": ["melt and quench on the learned potential PET-MAD-S 1.6 (with VASP's single points, to correct its pressure), 6 runs (100 atoms): 3,861 to 6,778 s each on 4 vCPUs (AMD EPYC, Intel Xeon).", "r²SCAN+rVV10 relaxation in VASP, 6 runs (100 atoms): 198 to 690 s each on 16 vCPUs (AMD EPYC, Intel Xeon).", "r²SCAN response to a field in VASP, 4 runs (100 atoms): 452 to 855 s each on 16 vCPUs (AMD EPYC, Intel Xeon).", "r²SCAN+rVV10 force constants in VASP, 4 runs (100 atoms): 410 to 1,326 s each on 16 vCPUs (AMD EPYC, Intel Xeon).", "r²SCAN+rVV10 elastic constants in VASP, with no result: 760 s on 16 vCPUs (AMD EPYC).", "HSE06 levels in VASP, 4 runs (100 atoms): 92 to 147 s each on 16 vCPUs (AMD EPYC, Intel Xeon).", "r²SCAN optical spectrum in VASP, 4 runs (100 atoms): 295 to 477 s each on 16 vCPUs (AMD EPYC, Intel Xeon).", "r²SCAN+rVV10 elastic constants in VASP, 5 runs (100 atoms): 576 to 906 s each on 16 vCPUs (AMD EPYC, Intel Xeon)."]}